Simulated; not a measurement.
{"formula": "SrLaS2F", "space_group": "P4/nmm", "property": "Bader charges", "method": {"name": "r²SCAN, with Bader's analysis of the density", "program": "our DFT code", "known_error": "In our tests on over 100 crystals, our DFT code's and VASP's mean charges of an element differed by 0.01 e in the median, and by about 0.3 e at most, in perchlorates, where our DFT code's match a calculation with all the electrons."}, "notes": ["A Bader charge is not an oxidation state: in a salt it's usually smaller, and in an alloy it also counts how the atoms share the space.", "Our own script averages the atoms' charges, and gives any maximum of the density on a bond between two like atoms of a non-metal or metalloid to those atoms."], "structure": {"origin_choice": 2, "cell": {"a": 4.125, "c": 14.277}, "sites": [["Sr", "2c", 0.25, 0.25, 0.0972], ["La", "2c", 0.25, 0.25, 0.6278], ["S", "2c", 0.25, 0.25, 0.4072], ["S", "2c", 0.25, 0.25, 0.8104], ["F", "2a", 0.75, 0.25, 0]], "relaxed_in": "r²SCAN", "starting_structure": "a calculated one from the Alexandria database"}, "values": {"mean_charges_e": {"Sr": 1.66, "La": 1.89, "S": -1.34, "F": -0.86}, "mean_basin_volumes_Å3": {"Sr": 17.9, "La": 21.9, "S": 33.9, "F": 13.8}}, "ground_state": {"method": "r²SCAN", "program": "our DFT code", "energy_above_hull_meV_per_atom": 122, "magnetic_order": "none"}, "notes_on_the_results": {"notes": ["The remaining notes are on the crystal's structure and ground state.", "At its size, the gap in r²SCAN is typically 20 to 40% too narrow, by our tests, and can be under half the real one."]}, "run_times": {"this_property": ["Our DFT code, r²SCAN single point with Bader charges (10 atoms, 243 k-points): 12 s on 4 vCPUs (AMD EPYC)."]}}